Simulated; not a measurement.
{"formula": "Dy2VO5", "space_group": "P2_1/c", "property": "electric field gradients and quadrupole couplings", "method": {"name": "r²SCAN+U (U = 1 eV on V)", "program": "our DFT code", "known_error": "In our tests on 74 crystals, none a known magnet or with a U, 83 quadrupole couplings lay typically 10% from the measured ones, but small ones can be far off, and in four salts with nearly degenerate d orbitals Fe's Mössbauer splittings were mostly 1.6 to 3 times too large."}, "notes": ["The gradients are for atoms at rest. Vzz is the tensor's principal value of largest size. A coupling is the size of eQVzz/h, for the isotope's tabulated quadrupole moment Q (Stone, IAEA, INDC(NDS)-0833, 2021). A site's number counts its element's sites in the structure's order.", "The gradients are those of the magnetic state, whose order, uneven filling of the orbitals or slight distortion can give a site a gradient or an asymmetry that the structure's symmetry forbids. Where it makes a site's atoms differ, the largest is given. An NQR line leaves out the hyperfine field of that order, which would split it.", "Any hyperfine field from the 4f moments of Dy is left out.", "The remaining notes are on the crystal's structure and ground state.", "Dy is calculated as trivalent, with its 4f electrons held in the core, so their moment and levels are left out. Its PAW file is pslibrary's, regenerated with an added f projector that was set by agreement with VASP.", "r²SCAN+U can choose the wrong magnetic order, or give one to a crystal that really has none.", "A U can give moments to a compound with one d electron that really has none, as it does the metal SrVO₃, and VO₂, whose ions really pair."], "caution": "Some of these results are doubtful; see the notes after them.", "structure": {"cell": {"a": 9.171, "b": 7.018, "c": 6.703, "beta": 95.24}, "sites": [["Dy", "4e", 0.0287, 0.1184, 0.2325], ["Dy", "4e", 0.3484, 0.1476, -0.0413], ["V", "4e", 0.3075, 0.6023, -0.0386], ["O", "4e", 0.1095, 0.6421, 0.9567], ["O", "4e", 0.1042, 0.1193, 0.9104], ["O", "4e", 0.2789, 0.0829, 0.2666], ["O", "4e", 0.3775, 0.0671, 0.6391], ["O", "4e", 0.3982, 0.6757, 0.4841]], "relaxed_in": "r²SCAN+U (U = 1 eV on V)", "starting_structure": "a calculated one from the Materials Project"}, "values": {"sites": {"Dy1": {"Vzz_1e21_V_per_m2": null}, "Dy2": {"Vzz_1e21_V_per_m2": null}, "V": {"Vzz_1e21_V_per_m2": -4.48, "asymmetry": 0.53, "Vzz_axis": "at 14° to its shortest bond (to O)", "isotope": "51V", "quadrupole_coupling_size_MHz": 5.63, "highest_NQR_line_MHz": 1.17}, "O1": {"Vzz_1e21_V_per_m2": 2.31, "asymmetry": 0.44, "isotope": "17O", "quadrupole_coupling_size_MHz": 1.43, "highest_NQR_line_MHz": 0.414}, "O2": {"Vzz_1e21_V_per_m2": 1.66, "asymmetry": 0.31, "isotope": "17O", "quadrupole_coupling_size_MHz": 1.03, "highest_NQR_line_MHz": 0.302}, "O3": {"Vzz_1e21_V_per_m2": 2.36, "asymmetry": 0.88, "isotope": "17O", "quadrupole_coupling_size_MHz": 1.46, "highest_NQR_line_MHz": 0.394}, "O4": {"Vzz_1e21_V_per_m2": 2.47, "asymmetry": 0.49, "isotope": "17O", "quadrupole_coupling_size_MHz": 1.53, "highest_NQR_line_MHz": 0.44}, "O5": {"Vzz_1e21_V_per_m2": -2.2, "asymmetry": 0.82, "isotope": "17O", "quadrupole_coupling_size_MHz": 1.36, "highest_NQR_line_MHz": 0.371}}}, "ground_state": {"method": "r²SCAN+U", "program": "our DFT code", "energy_above_hull_meV_per_atom": 41, "magnetic_order_without_4f_moments": "antiferromagnetic"}, "notes_on_the_results": {"notes": ["In 10²¹ V/m², Vzz comes out as −22.3 (asymmetry 0.28) at Dy1 and −6.33 (asymmetry 0.91) at Dy2. That isn't given as a value, since the 4f electrons are frozen as a round shell, which leaves out their own gradient.", "By Löwdin's projections, V's d orbitals hold 3.23 electrons, and dxy + dx²−y² − (dxz + dyz)/2 − dz² is +0.10, with z along the axis of Vzz. These counts move charge from anions to cations, so they compare only between sites with like neighbours, and to about 0.03 electron. A positive imbalance makes Vzz more positive, but uneven p orbitals, which aren't counted, often outweigh it.", "Where the asymmetry is near 1, Vzz's sign and axis say little.", "The remaining notes are on the crystal's structure and ground state.", "The electrons with a U may settle in several states, and this is the lowest that a search found in this cell."]}, "run_times": {"this_property": ["Our DFT code, r²SCAN+U single point with electric field gradients (32 atoms, 96 k-points, spin-polarised): 84 s on 16 vCPUs (AMD EPYC).", "Our DFT code, r²SCAN+U single point (32 atoms, 96 k-points, spin-polarised): 3.6 min on 16 vCPUs (AMD EPYC).", "Together these used 80 vCPU-minutes."]}}